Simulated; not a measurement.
{"formula": "Li4TaO5", "space_group": "I4/m", "property": "orbital make-up of the electronic states", "method": {"name": "r²SCAN, with Löwdin's projections of the states", "program": "our DFT code", "known_error": "In our tests on 61 crystals, our DFT code and VASP agreed within 0.05 eV on a centre and 1 point on a share nine times in ten, but another choice of orbitals often changes a share by 10 to 60% of itself, and typically moves a centre by 0.1 eV, or by 0.3 for an early metal's d and 0.7 for a metal's p."}, "notes": ["Our DFT code projects the states on free atoms' orbitals, made orthogonal by Löwdin's method, and our own script averages over energy, so counts and shares are approximate.", "A shell's centre is the mean energy of the middle 80% of its filled states, over all its element's atoms, and its marks are the means around their 10% and 90% points. Its count includes its share of the bonds, so a formally empty shell has one too.", "What a shell has below the lowest energy that is counted, as in the 2s bands of N, O and F, is left out, so its count can be short.", "Energies are from the Fermi level, and states are counted down to −12 eV. A shell may have gaps between its marks, so its centre is a mean and needn't be a level. Weight in a distant band can pull a mark far out, and the centre too.", "Densities of states are of both spins, and are converged to about 5%, except beside narrow peaks and in dips. Those at the Fermi level are averaged over about 0.1 eV, so beside a steep edge they take in its tail.", "The rest of the states lies in shells that aren't named, such as most elements' outer s, or in no orbital, as between the atoms. Most metals' empty p shells aren't projected on, so their neighbours' counts and shares take in part of that weight.", "These states are calculated without spin–orbit coupling, which would split Ta 5d.", "The remaining notes are on the crystal's structure and ground state.", "Without a U, r²SCAN can turn an insulating oxide or halide with moments into a metal.", "r²SCAN can give a metal moments that are too large, or that the real one lacks, and can choose the wrong order."], "values": {"filled_shells": {"Ta 5d": {"electrons_per_atom": 2.4, "centre_eV": -3.61, "lower_mark_eV": -4.6, "upper_mark_eV": -2.1}, "O 2p": {"electrons_per_atom": 5.0, "centre_eV": -2.04, "lower_mark_eV": -4.0, "upper_mark_eV": -0.5}}, "states_at_the_fermi_level_per_eV_per_atom": 0.21, "mean_states_per_eV_per_atom_in_ranges_from_the_fermi_level": {"−1.5 to 0 eV": 0.76, "−0.3 to 0 eV": 0.32, "0 to 0.3 eV": 0.32, "0 to 1.5 eV": 0.067}, "shares_at_the_fermi_level_percent": {"O 2p": 98, "the rest": 2}, "states_at_the_fermi_level_per_eV_per_atom_of_its_element": {"Ta 5d": 0.007, "O 2p": 0.41}}, "structure": {"cell": {"a": 6.656, "c": 4.074}, "sites": [["Li", "8h", 0.1875, 0.4229, 0], ["Ta", "2a", 0, 0, 0], ["O", "2b", 0, 0, 0.5], ["O", "8h", 0.0838, 0.7176, 0]], "relaxed_in": "r²SCAN", "starting_structure": "a calculated one from the Alexandria database"}, "ground_state": {"method": "r²SCAN", "program": "our DFT code", "energy_above_hull_meV_per_atom": 110, "magnetic_order": "ferromagnetic"}, "notes_on_the_results": {"notes": ["Within 1.5 eV of the Fermi level the density of states, per eV and atom and averaged over about 0.1 eV, is highest (1.15) at −0.90 eV. It stays above half of that from −1.63 to −0.43 eV. Within 1.5 eV of the Fermi level it is lowest (0.000) at the upper end of that range."]}, "run_times": {"this_property": ["Our DFT code, r²SCAN single point with density of states (10 atoms, 10×10×10 k-mesh, 19×19×19 k-mesh for the density of states, spin-polarised): 37 s on 16 vCPUs (AMD EPYC)."]}}